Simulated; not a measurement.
{"property": "capture of carriers at a defect's level", "host": "crystalline InGaZnO₄, with Ga and Zn ordered in rows", "formula": "InGaZnO4", "space_group": "P2/m", "defect": "Ga on a site of Zn next to a vacancy of O", "symbol": "Ga_Zn–v_O", "level": "(+3/+2)", "lies_on": "site 4 of O's 4 kinds (3 In and 1 Zn at a mean 2.12 Å in the crystal)", "series": ["Capture at the levels of Ga_Zn–v_O in crystalline InGaZnO₄, with Ga and Zn ordered in rows", "Capture at the (+3/+2) level of Ga_Zn in crystalline InGaZnO₄, with Ga and Zn ordered in rows, alone and with a neighbouring defect", "Capture at the (+3/+2) level of v_O in crystalline InGaZnO₄, with Ga and Zn ordered in rows, alone and with a neighbouring defect"], "method": "Every value is calculated by DFT, and not measured, in our plane-wave PAW DFT code. Each is under its method's name: the screened hybrid HSE06; DD-r²SCAN, which is r²SCAN with a share of 1/ε∞ = 0.247 of unscreened exact exchange; the middle-range hybrid HISS; or plain r²SCAN, whose gap is too narrow. The cell has 168 sites, on r²SCAN's lattice, with one mean-value k-point and smooth cutoffs centred on 510 eV (HSE06 and HISS) and 540 eV (DD-r²SCAN and r²SCAN). Each charge's start came from a search of many sites, shapes and spins in r²SCAN and HSE06, on an earlier build. HSE06 relaxed those starts. To find two states that a downhill path joins, one charge's structure is then given the other charge and relaxed. Each method relaxed both states at those spins, and followed each along the line through the minima, with closed shells kept unpolarised. Lower electronic states were searched for at both minima's structures, and not at the other points. The points take a looser SCF tolerance than the default, which moved a test's energy by under 0.2 meV. Where the carrier leaves its orbital on the defect, the difference of the two curves is extended as a straight line. Levels have Kumagai and Oba's correction (Phys. Rev. B 89, 195205), and count from that method's own band edges. The ions beyond the cell are added, as a second vibration that a point charge displaces, to the relaxation energies, Huang–Rhys factors, light, barriers and cross-sections. Cross-sections follow Alkauskas, Yan and Van de Walle (Phys. Rev. B 90, 075202), on each method's anharmonic curves. All take HSE06's electron–phonon coupling with the bands within 26 meV of the edge, uncorrected for the cell's charge, and a point charge's Sommerfeld factor at HSE06's harmonic mean mass. That analysis is by our own code. There is no spin–orbit coupling, dispersion term, vibrational entropy or narrowing of the gap by vibrations.", "lab_check": {"result": "This kind missed most of the marks that were set before it was compared with measurements. Only its levels passed. The figures are HSE06's, mostly for Si, Ge and GaN, and no gate oxide or silicon nitride was checked.", "levels": "Passed in HSE06 and DD-r²SCAN, and missed in the other two. 55 of 57 were found, and missed by 0.13 eV on average (10% of the gap), and by up to 0.67. DD-r²SCAN's missed by 0.13, HISS's by 0.18 and r²SCAN's by 0.28. Differences within a host missed by 0.14 eV, which is 90% of their mean size, though those over 0.2 eV had the right sign in 93% of pairs. The only three in oxides (Ga₂O₃ and ZnO) were all about 0.4 eV too shallow (34 to 71% of their depth). HSE06's gaps of GaN and AlN are 8% too narrow, and the other hybrids' 5 to 16% too wide. Oxides' gaps may be further off.", "relaxation_energies": "Missed. 20 were too large by 0.17 eV on average (53% of the measured mean), as an offset and not a factor, and the other hybrids' were larger still. In GaN about 0.07 eV of that comes from how the measured ones are defined. Changes within a host were good to 28%, and those over 0.1 eV had the right sign in 96% of pairs. Ten phonon energies were 37% too low, largely as they leave out the ions beyond the cell.", "light": "Missed. All 16 energies were too low, by 0.45 eV on average (17%; DD-r²SCAN's missed by 12% and HISS's by 11%) and by up to 1.3 in ZnO, though changes over 0.2 eV within a host all had the right sign. Ten widths in GaN were within 11% on average, but their order was unreliable.", "cross_sections": "Missed badly. 30 of 44 got a value. The 16 that release under three times their relaxation energy were off by a median factor of 10, and by up to 10⁵. The other 14 were off by a median factor of about 6,000, and by up to 10¹⁰ or more, nearly all too low, as were all 7 at attractive centres.", "barriers": "Missed. The cross-sections' own had a value for only 11, which missed by 0.02 eV on average, or as much as their size. Of the 16 classical barriers on the curves, 8 were under 0.1 eV, and the rest were 0.12 to 2.3 eV. So a high barrier or a small cross-section here doesn't show that the real capture is slow."}, "known_error": "A random sample, of 69 levels of 25 defects, was repeated in HSE06 in a cell about twice as large, at one k-point. In gaps over 2 eV the levels moved by 0.3% of the gap on average, the relaxation energies by 1.5% of their mean and the barriers by 5% of theirs. In narrower gaps those were 1.3%, 7% and 27%, the last mostly in a few cases. Cross-sections typically moved under twofold, but at worst by over 10⁵ (in Ge). By the later, fuller set of those repeats, about one in nine distances between the minima, and one in seven Huang–Rhys factors, moved by 10% or more. Searching 26 crossings in all coordinates changed their barriers by about 20% of their mean, and lowered 5 by over 0.1 eV. In a small cell, VASP's HSE06 repeated 172 sums of the two relaxation energies to 0.3% of their mean in the wider gaps, and to 0.5% in the narrower. In one more it ended in another electronic state, and was 55% higher. A barrier that rests on an extended curve is rough. Searching 61 defects again, with three times the random moves, found a lower state at 7 of their 183 stable charges (4%).", "definitions": "Q is the mass-weighted distance along the straight line from the higher charge's minimum (x = 0) to the lower's (x = 1). A charge's relaxation energy is its energy at the other's structure above its own minimum. Its phonon energy is from the cell's curvature along Q about that minimum, and its Huang–Rhys factor counts the phonons in its relaxation. A barrier on the curves is the least classical energy at which the two states meet, with the carrier at its band's edge. Tunnelling or a crossing off the line can make a real activation energy far lower, and a repulsive centre's field adds to it. Marcus's is (released − λ)²/4λ, for the mean relaxation energy λ, where the two are within twofold. A capture is inverted if it releases more than the final charge's relaxation energy. Light's energies are vertical ones, between the level and that band's edge. They're given where they lie in the gap and both charges keep the carrier on the defect, and don't show that it glows. A width is at half height, for a Gaussian. It takes one vibration along the line for all those in the cell, and so is narrower than they would give wherever soft and stiff ones both take part. A cross-section is for direct capture by many phonons alone, into one final structure, and is the coefficient over √(3kT/m), with the density-of-states mass. It leaves out capture through excited or hydrogen-like states, other vibrations, Auger capture and light, so a real one can be far larger. The carrier is taken to be in its band, though many oxides trap holes by themselves. A host's atom between the sites, with an empty site beside it, has sometimes just swung aside by about 1 Å, with its bonds whole. A small v is a vacancy.", "notes_with_values_in_HSE06_unless_they_name_another_method": ["Some of these results are doubtful; see the notes after them."], "band_gap_eV": {"HSE06": 3.02, "DD-r²SCAN": 4.08, "HISS": 4.04, "r²SCAN": 1.79}, "level_above_valence_band_eV": {"HSE06": 2.42, "DD-r²SCAN": 3.02, "HISS": 3.15, "r²SCAN": 1.39}, "distance_between_the_minima_u½Å": {"HSE06": 3.55, "DD-r²SCAN": 3.68, "HISS": 3.81, "r²SCAN": 3.42}, "longest_move_of_an_atom_Å": {"HSE06": 0.17, "DD-r²SCAN": 0.18, "HISS": 0.18, "r²SCAN": 0.17}, "part_of_each_relaxation_energy_from_ions_beyond_the_cell_eV": 0.26, "states": [{"charge": 3, "net_spin_μB": 0, "structure_in_HSE06": "One Ga lies 0.40 Å from a 5-fold site of Zn, with 4 O at 1.81 to 1.91 Å. A 4-fold site of O is empty, 2.38 Å from the Ga.", "relaxation_energy_eV": {"HSE06": 0.95, "DD-r²SCAN": 1.04, "HISS": 1.12, "r²SCAN": 0.84}, "phonon_energy_meV": {"HSE06": 21, "DD-r²SCAN": 22, "HISS": 22, "r²SCAN": 20}, "Huang_Rhys_factor": {"HSE06": 36.0, "DD-r²SCAN": 39.0, "HISS": 43.0, "r²SCAN": 32.0}}, {"charge": 2, "net_spin_μB": 1, "structure_in_HSE06": "One Ga lies 0.32 Å from a 5-fold site of Zn, with 4 O at 1.82 to 1.95 Å. A 4-fold site of O is empty, 2.30 Å from the Ga.", "relaxation_is_a_rough_one_from_an_extended_curve_in": "HSE06, DD-r²SCAN, HISS and r²SCAN", "relaxation_energy_eV": {"HSE06": 0.78, "DD-r²SCAN": 0.84, "HISS": 0.89, "r²SCAN": 0.67}, "phonon_energy_meV": {"HSE06": 20, "DD-r²SCAN": 21, "HISS": 22, "r²SCAN": 18}, "Huang_Rhys_factor": {"HSE06": 30.0, "DD-r²SCAN": 31.0, "HISS": 33.0, "r²SCAN": 26.0}}], "electron_capture": {"reaction": "Ga_Zn–v_O(+3) + e⁻ → Ga_Zn–v_O(+2)", "centre": "attractive", "energy_released_eV": {"HSE06": 0.6, "DD-r²SCAN": 1.07, "HISS": 0.9, "r²SCAN": 0.4}, "barrier_rests_on_an_extended_curve_in": "HSE06, DD-r²SCAN, HISS and r²SCAN", "barrier_on_the_curves_eV": {"HSE06": 0.01, "DD-r²SCAN": 0.02, "HISS": 0.0, "r²SCAN": 0.03}, "Marcus's_barrier_eV": {"HSE06": 0.02, "DD-r²SCAN": 0.0, "HISS": 0.0, "r²SCAN": 0.04}, "absorbed_light_that_frees_the_carrier_eV": {"HSE06": 1.55, "DD-r²SCAN": 2.11, "HISS": 2.01, "r²SCAN": 1.24}, "doubts_on_the_cross_section": "A value over 1.7e-13 cm² passes what s-wave scattering allows at 300 K, so it only shows that the capture is very fast.", "direct_multiphonon_cross_section_at_300_K_cm²": {"HSE06": 1e-11, "DD-r²SCAN": 1.2e-11, "HISS": 1.9e-11, "r²SCAN": 5.2e-12}, "its_range_among_the_hybrids_in_decades": 0.3, "in_HSE06": {"coupling_eV_per_u½Å": 0.21, "coupling_taken_at": "Ga_Zn–v_O(+2)", "Sommerfeld_factor_at_300_K": 21.0, "coefficient_at_300_K_cm³_per_s": 0.00024, "cross_section_cm²": {"150 K": 2.3e-11, "450 K": 6.3e-12}, "its_activation_energy_near_300_K_eV": -0.03}}, "hole_capture": {"reaction": "Ga_Zn–v_O(+2) + h⁺ → Ga_Zn–v_O(+3)", "centre": "repulsive", "energy_released_eV": {"HSE06": 2.42, "DD-r²SCAN": 3.02, "HISS": 3.15, "r²SCAN": 1.39}, "barrier_on_the_curves_eV": {"r²SCAN": 0.08}, "Marcus's_barrier_eV": {"HSE06": 0.7, "DD-r²SCAN": 1.15, "HISS": 1.15, "r²SCAN": 0.13}, "emitted_light_eV": {"HSE06": 1.47, "DD-r²SCAN": 1.97, "HISS": 2.03, "r²SCAN": 0.55}, "its_width_at_0_K_eV": {"HSE06": 0.44, "DD-r²SCAN": 0.45, "HISS": 0.46, "r²SCAN": 0.42}, "doubts_on_the_cross_section": "A point charge overstates the repulsion of so heavy or weakly screened a carrier.", "direct_multiphonon_cross_section_at_300_K_cm²": {"HSE06": "under 1e-24", "DD-r²SCAN": "under 1e-24", "HISS": "under 1e-24", "r²SCAN": 7.2e-24}, "in_HSE06": {"coupling_eV_per_u½Å": 0.0043, "coupling_taken_at": "Ga_Zn–v_O(+2)", "Sommerfeld_factor_at_300_K": 1.3e-06}}, "agreement_between_methods": {"the_level_lies": {"in the gap's upper half": "HSE06, DD-r²SCAN, HISS and r²SCAN"}, "the_lower_barrier_on_the_curves_is": {"the electron's": "HSE06, DD-r²SCAN, HISS and r²SCAN"}, "the_electron's_capture_is": {"not inverted": "HSE06 and r²SCAN", "inverted": "DD-r²SCAN and HISS"}, "the_hole's_capture_is": {"inverted": "HSE06, DD-r²SCAN, HISS and r²SCAN"}, "range_of_λ_among_the_hybrids_as_percent_of_its_mean": 15}, "atoms_in_HSE06": {"orbital_that_takes_the_carrier": "By Löwdin's projections at x = 0.5 and one k-point, which can make like atoms differ, it has 12% on In2 (mostly p), 11% on In1 (mostly p) and 9% on In3 (mostly p), and 11% on the half of the atoms that is furthest from the defect.", "bonds_and_near_distances_that_change_most_Å_from_+3_to_+2": ["In2–Ga1 4.162 → 3.924", "In3–In2 3.627 → 3.427", "In1–In2 3.606 → 3.408", "Ga4–O8 2.261 → 2.174", "Zn3–O10 2.248 → 2.319", "Ga2–O7 2.045 → 1.983", "Ga3–O6 2.050 → 1.990", "Zn2–O9 2.277 → 2.335", "O5–Zn1 2.088 → 2.031"], "shortest_distances_between_a_vacancy's_neighbours_Å": ["In–In 3.61 → 3.41 (3.32 in the perfect crystal)", "In–In 3.63 → 3.43 (3.32 in the perfect crystal)", "In–In 3.63 → 3.44 (3.30 in the perfect crystal)", "In–Ga 4.03 → 3.86 (3.54 in the perfect crystal)", "In–Ga 4.07 → 3.89 (3.54 in the perfect crystal)", "In–Ga 4.16 → 3.92 (3.57 in the perfect crystal)"], "columns": "atom | place at x = 0, in Å from the defect's middle | move to x = 1, in Å | moments at x = 0 and 1, in μB | Bader charges likewise", "nearest_atoms": ["Ga1 | 0.03 0.01 1.19 | -0.01 0.00 -0.08 | 0.00 0.06 | 1.95 1.91", "O1 | 1.56 -0.84 0.76 | 0.03 -0.01 0.10 | 0.00 0.02 | -1.34 -1.35", "O2 | 0.06 1.77 0.75 | 0.00 0.04 0.09 | 0.00 0.02 | -1.34 -1.35", "O3 | -1.55 -0.90 0.89 | -0.03 -0.01 0.04 | 0.00 0.02 | -1.34 -1.35", "O4 | 0.11 0.07 3.10 | -0.01 0.00 -0.04 | 0.00 0.00 | -1.34 -1.35", "In1 | 1.80 -1.05 -2.27 | -0.10 0.05 0.06 | 0.00 0.14 | 1.94 1.79", "In2 | -1.80 -1.05 -2.39 | 0.10 0.06 0.12 | 0.00 0.16 | 1.93 1.74", "In3 | -0.01 2.10 -2.31 | 0.00 -0.11 0.07 | 0.00 0.12 | 1.94 1.80", "O5 | 1.55 0.90 -3.06 | 0.06 0.04 -0.08 | 0.00 0.06 | -1.28 -1.28", "O6 | -1.58 0.91 -3.21 | -0.05 0.03 -0.08 | 0.00 0.05 | -1.30 -1.31", "O7 | 0.00 -1.83 -3.21 | -0.01 -0.06 -0.08 | 0.00 0.06 | -1.30 -1.31", "Zn1 | 1.63 0.96 -5.14 | 0.00 0.00 -0.02 | 0.00 0.01 | 1.36 1.36", "Ga2 | -0.02 -1.90 -5.25 | 0.00 -0.01 -0.02 | 0.00 0.01 | 2.00 1.99", "Ga3 | -1.64 0.95 -5.26 | -0.01 0.00 -0.02 | 0.00 0.01 | 2.00 1.99", "O8 | -0.06 1.89 -5.46 | 0.00 -0.01 -0.08 | 0.00 0.00 | -1.33 -1.34", "Zn2 | 3.32 -1.93 -5.22 | -0.02 0.01 0.03 | 0.00 0.00 | 1.36 1.36", "Zn3 | -3.36 -1.96 -5.27 | 0.02 0.02 0.05 | 0.00 0.00 | 1.37 1.36", "Ga4 | -0.05 1.89 -7.72 | 0.00 0.01 0.01 | 0.00 0.00 | 1.99 1.99", "O9 | 3.20 -1.95 -7.49 | 0.01 0.00 -0.03 | 0.00 0.00 | -1.34 -1.34", "O10 | -3.40 -1.98 -7.52 | -0.01 -0.01 -0.02 | 0.00 0.00 | -1.33 -1.33"]}, "curves_in_HSE06": {"columns": "x | Q in u½Å | the cell's energy in eV above its own minimum, of Ga_Zn–v_O(+3) | of Ga_Zn–v_O(+2). Brackets mark a point that the curve leaves out, as one charge's electrons are changing their state there or before it, and a dash one that wasn't obtained.", "points": ["-1.94 | -6.88 | 2.604 | –", "-1.42 | -5.06 | 1.402 | (1.995)", "-0.93 | -3.31 | 0.601 | (1.194)", "-0.45 | -1.60 | 0.140 | (0.690)", "0.00 | 0.00 | 0.000 | (0.391)", "0.25 | 0.89 | 0.043 | (0.249)", "0.50 | 1.78 | 0.172 | 0.124", "0.75 | 2.66 | 0.388 | 0.034", "1.00 | 3.55 | 0.689 | 0.000", "1.52 | 5.40 | 1.584 | 0.172", "1.96 | 6.95 | 2.615 | 0.616", "2.42 | 8.60 | 3.942 | 1.406", "2.91 | 10.33 | (5.518) | 2.597"]}, "host_crystal": {"primitive_cell_Å": ["6.6346 0.0248 0.0275", "-1.6479 2.8543 0.0000", "1.6985 0.9806 8.6074"], "supercell_matrix": [[-2, -3, 1], [0, 3, -1], [-1, -3, -1]], "nearest_image_Å": 13.2, "means_over_directions_in_r²SCAN": {"optical_permittivity": 4.05, "static_permittivity": 11.9, "mean_longitudinal_optical_phonon_meV": 70}, "masses_of_one_band_and_valley_in_HSE06": {"electron": {"density_of_states": 0.25, "harmonic_mean": 0.25}, "hole": {"density_of_states": 2.1, "harmonic_mean": 1.7}}}, "notes_on_the_results": {"notes_with_values_in_HSE06_unless_they_name_another_method": ["Ga_Zn–v_O(+2) is never the lowest charge (a negative U), by at least 0.20 eV: +3 and +1 are equal at 2.22 eV from the valence band's edge, though their lowest states and its own aren't all on one kind of site.", "In the search for starts this pair at +3 and +2 lay above its separated parts at every Fermi level, so there it isn't bound, and would last only while they can't move."]}, "run_times": ["HSE06 relaxation and search for lower electronic states in our DFT code, 3 runs (167 atoms): 22 to 28 s each on one H100.", "HSE06 in our DFT code: both charges' relaxations, the points of both curves, and the searches for lower electronic states (167 atoms): 181 s on one H100.", "HSE06 relaxation of the perfect supercell, and band edges in the primitive cell, in our DFT code (168 atoms): 20 s on one H200.", "HSE06 electron–phonon couplings with the band edges in our DFT code (167 atoms): 155 s on one H100.", "DD-r²SCAN in our DFT code: both charges' relaxations, the points of both curves, and the searches for lower electronic states (167 atoms): 218 s on one H100.", "DD-r²SCAN relaxation of the perfect supercell, and band edges in the primitive cell, in our DFT code (168 atoms): 27 s on one H200.", "HISS in our DFT code: both charges' relaxations, the points of both curves, and the searches for lower electronic states (167 atoms): 260 s on one H100.", "HISS relaxation of the perfect supercell, and band edges in the primitive cell, in our DFT code (168 atoms): 41 s on one H200.", "r²SCAN in our DFT code: both charges' relaxations, the points of both curves, and the searches for lower electronic states (167 atoms): 1,261 s on 32 vCPUs (Intel Xeon).", "r²SCAN relaxation of the perfect supercell, and band edges in the primitive cell, in our DFT code (168 atoms): 18 s on 32 vCPUs (AMD EPYC)."]}